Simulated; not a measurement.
{"formula": "C16H20Cl2FeMnN6O2", "space_group": "P-1", "property": "surface energy and band edges", "of": {"face": "(0 1 0)", "termination": "H, with N at 0.52 Å beneath it as cut"}, "method": {"name": "r²SCAN+rVV10 on a slab, with HSE06 for the band edges that are marked so", "program": "dft", "known_error": "Magnets with a gap are untested, and on ten faces of other crystals ionisation energies were on average 0.8 eV too low in r²SCAN and 0.4 eV off in HSE06, and up to 1.7 and 1.1 too low."}, "notes": ["The slab was started in the crystal's magnetic order, and no other was tried at the face.", "Layers, chains or molecules can stay where the learned potential left them, with forces under the limit, so the outer atoms' moves are unsure.", "The moments are sizes, for each element's outermost atoms, however deep those lie. Each is within a sphere whose radius is about 0.4 of its atom's shortest bond, so a change in that bond at the face changes the value by that alone.", "The cut isn't flat, but goes round some atoms.", "The cut breaks only hydrogen bonds, 2.9 H···N (1.92 Å) per nm², for the two new faces together.", "The slab's atoms weren't shaken in DFT, so any distortion that orders the orbitals at the face may have been missed. In our tests with a U on six faces whose ions have a choice of orbitals, shaking lowered two surface energies, by 12 and 23%.", "The slab is bare and stoichiometric. A learned potential (PET-OMat) chose its cut and starting positions, from which r²SCAN+rVV10 relaxed it, with its middle held. A reconstruction may have been missed.", "The remaining notes are on the crystal's structure and ground state.", "Without a U, the gap in r²SCAN+rVV10 of a compound with moments on an open d shell can be several times too narrow.", "r²SCAN+rVV10 can choose the wrong magnetic order, or give one to a crystal that really has none."], "caution": "Some of these results are doubtful; see the notes after them.", "values": {"surface_energy_J_per_m2": 0.17, "ionisation_energy_eV": 4.84, "electron_affinity_eV": 2.15, "ionisation_energy_hse06_eV": 5.99, "electron_affinity_hse06_eV": 1.3, "gap_at_face_eV": 2.69, "tensile_surface_stress_averaged_over_directions_N_per_m": 0.0, "outer_atoms_move_out_from_slab_middle_A": {"H": 0.05}, "moment_within_spheres_of_topmost_atoms_μB": {"Mn": 4.26}, "their_moment_within_spheres_in_the_crystal_μB": {"Mn": 4.27}}, "structure": {"cell": {"a": 5.793, "b": 6.982, "c": 12.224, "alpha": 98.88, "beta": 101.3, "gamma": 103.2}, "sites": [["Mn", "1a", 0, 0, 0], ["Fe", "1f", 0.5, 0, 0.5], ["C", "2i", 0.023, 0.3718, 0.8701], ["C", "2i", 0.2726, 0.1827, 0.478], ["C", "2i", 0.3069, 0.707, 0.4783], ["C", "2i", 0.3445, 0.7952, 0.1594], ["C", "2i", 0.3505, 0.133, 0.3764], ["C", "2i", 0.389, 0.8001, 0.5966], ["C", "2i", 0.4748, 0.3642, 0.6871], ["C", "2i", 0.4837, 0.2808, 0.5682], ["O", "2i", 0.1202, 0.8695, 0.8493], ["N", "2i", 0.0966, 0.5529, 0.2088], ["N", "2i", 0.1226, 0.7792, 0.0971], ["N", "2i", 0.331, 0.6622, 0.2264], ["H", "2i", 0.0127, 0.7343, 0.8148], ["H", "2i", 0.0862, 0.1488, 0.4864], ["H", "2i", 0.1198, 0.6409, 0.4307], ["H", "2i", 0.2173, 0.429, 0.9064], ["H", "2i", 0.2318, 0.0574, 0.294], ["H", "2i", 0.2773, 0.8411, 0.8787], ["H", "2i", 0.2743, 0.8177, 0.6555], ["H", "2i", 0.3026, 0.2895, 0.7044], ["H", "2i", 0.5127, 0.8988, 0.1581], ["H", "2i", 0.5107, 0.4747, 0.2999], ["Cl", "2i", 0.4061, 0.2456, 0.076]], "relaxed_in": "r²SCAN+rVV10", "starting_structure": "a measured one from the Crystallography Open Database", "slab": {"atoms": 144, "thickness_A": 19.9, "surface_cell": {"a": 5.79, "b": 12.22, "gamma": 78.7}}}, "ground_state": {"method": "r²SCAN+rVV10", "program": "dft", "energy_above_hull_meV_per_atom": 219, "magnetic_order": "ferromagnetic", "kind_of_order_is_decided_in_this_method": false}, "notes_on_the_results": {"notes": ["The band edges in HSE06 rest on its gap for the crystal, of 4.69 eV. If this gap lies between the filled and the empty d levels of Fe, HSE06 may overstate it, since in pyrite it sets such levels over 1 eV farther apart than GW does (Zhang and Jiang, 2021, Front. Chem. 9, 747972).", "The remaining notes are on the crystal's structure and ground state.", "Its volume ends 6% smaller than in the measured structure from which it began. The calculation leaves out thermal and zero-point expansion.", "The magnetic order is undecided, since the lowest states are too close to rank with confidence."]}, "run_times": {"this_property": ["The learned potential PET-OMat, first guess at the structure, which DFT may not use (48 atoms): 24 s on 4 vCPUs (AMD EPYC).", "The learned potential PET-OMat, screening and relaxations of candidate slabs, 6 runs: from 11 s (at most 96 atoms) to 11 min (at most 200 atoms, 8 faces) on 16 vCPUs (AMD EPYC), summing to 42 min.", "r²SCAN+rVV10 relaxation in a fixed cell, 6 runs (spin-polarised, cell with vacuum): from 80 s (96 atoms, 6 k-points, 8 steps) to 6.1 min (240 atoms, 3 k-points, 12 steps) on 16 vCPUs (Intel Xeon), summing to 17 min.", "r²SCAN+rVV10 single point, 12 runs (spin-polarised): from 13 s (48 atoms, 32 k-points) to 9.2 min (240 atoms, 8 k-points, cell with vacuum) on 16 vCPUs (Intel Xeon), summing to 19 min.", "r²SCAN+rVV10 single point with band energies, 4 runs (spin-polarised): from 21 s (48 atoms, 24 k-points, bands at 1 k-point) to 8.9 min (240 atoms, 8 k-points, bands at 22 k-points, cell with vacuum) on 16 vCPUs (Intel Xeon), summing to 15 min.", "HSE06 single point with band energies (48 atoms, 24 k-points, bands at 2 k-points, spin-polarised): 52 s on 32 vCPUs (Intel Xeon).", "HSE06 single point, 3 runs (spin-polarised, cell with vacuum): from 2.1 min (96 atoms, 3 k-points) to 8.4 min (144 atoms, 3 k-points) on 16 vCPUs (Intel Xeon), summing to 13 min.", "Together these used 29 vCPU-hours.", "These runs were for 3 cuts of its faces together."]}}